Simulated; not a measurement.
{"formula": "Ta3VO8", "space_group": "Cm", "property": "vacancy", "of": {"defect": "Ta vacancy", "charge": 0}, "method": {"name": "r²SCAN+U (U = 1 eV on V) supercell, relaxed in a fixed cell", "program": "dft", "known_error": ""}, "notes": ["An element's sites are numbered in the order in which the structure lists them.", "The values leave out spin–orbit coupling.", "The remaining notes are on the crystal's structure and ground state.", "r²SCAN+U can choose the wrong magnetic order, or give one to a crystal that really has none."], "caution": "The crystal's structure or ground state is in some doubt; see the notes after the results.", "values": {"formation_energy_with_its_atom_put_in_its_element_eV": null, "element_as": null, "change_of_net_moment_muB": null}, "structure": {"cell": {"a": 12.37, "b": 4.004, "c": 6.695, "beta": 106.72}, "sites": [["Ta", "2a", 0, 0, 0], ["Ta", "2a", 0.1054, 0, 0.5918], ["Ta", "2a", 0.3169, 0, 0.0196], ["V", "2a", 0.4146, 0, 0.6052], ["O", "2a", 0.0642, 0, 0.2916], ["O", "2a", 0.1494, 0, 0.9386], ["O", "2a", 0.2625, 0, 0.673], ["O", "2a", 0.3531, 0, 0.2974], ["O", "2a", 0.4785, 0, 0.9572], ["O", "2a", 0.586, 0, 0.5971], ["O", "2a", 0.8287, 0, 0.9802], ["O", "2a", 0.9556, 0, 0.669]], "relaxed_in": "r²SCAN+U (U = 1 eV on V)", "starting_structure": "a calculated one from the Alexandria database"}, "ground_state": {"method": "r²SCAN+U", "program": "dft", "energy_above_hull_meV_per_atom": 95, "magnetic_order": "antiferromagnetic"}, "notes_on_the_results": {"notes": ["Its energy isn't settled. The crystal itself has a lower form, into which the defect lets it relax. With the atom put back, the supercell of 96 atoms relaxes to 9 meV per atom under the crystal, or 0.90 eV in all. There O has moved furthest, by 0.23 Å, and to within 0.1 Å the space group is P1. In a metal, so small a gain may come from the sampling of k-points. In a supercell of 96 atoms that repeats every 10.5 Å, the calculation gave 0.74 eV for the vacancy on Ta1, against bcc Ta (space group Im-3m). The vacancy is set against the supercell relaxed without it, which lies 0.90 eV under the undistorted crystal. The cell's net moment changed by 0.99 μB. A lone vacancy's energy in this crystal may be very different, so nothing here counts as a value. A learned potential (PET-OMat) finds the crystal itself ready to distort, as DFT does, so DFT started from the undistorted crystal. Other minima weren't looked for, and one may be lower.", "The remaining notes are on the crystal's structure and ground state.", "The crystal comes out as a metal with its U, which suits insulators: a U favours moments, and an order of charges or orbitals that would open a gap can be missed."]}, "run_times": {"this_property": ["The learned potential PET-OMat, relaxations of a supercell with a vacancy (95 atoms, 3 defect positions): 2.3 min on 16 vCPUs (AMD EPYC).", "r²SCAN+U relaxation in a fixed cell, 4 runs (12 k-points, spin-polarised): from 5.3 min (96 atoms, 10 steps) to 11 min (95 atoms, 19 steps) on 16 vCPUs (AMD EPYC), summing to 33 min.", "r²SCAN+U single point, 2 runs (24 atoms, spin-polarised): 17 s (48 k-points) and 2.4 min (576 k-points) on 16 vCPUs (AMD EPYC).", "r²SCAN+U single point, 2 runs (144 k-points, spin-polarised): 12 min (96 atoms) and 13 min (95 atoms) on 32 vCPUs (AMD EPYC).", "Together these used 23 vCPU-hours.", "Its runs, timed or not, include those on the perfect crystal, but not any shared ones behind its element's energy."]}}